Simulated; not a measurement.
{"formula": "CaScPd", "space_group": "P4/nmm", "property": "relaxed structure and formation energy", "method": {"name": "r²SCAN", "program": "dft", "known_error": "On alloys and other crystals with few anions or none in our tests, it missed measured formation enthalpies by 0.05 eV per atom and volumes by 1.5% on average. Its competing phases and elements may have used any of our builds. Put on one zero, their energies agreed within 0.13 meV per atom in nine of ten, but about one magnetic run in fifty ended in another state."}, "notes": ["A learned potential took the relaxation's first steps, and DFT finished it. No distortion of lower symmetry was looked for, except any that an order of spins or orbitals brings, so the crystal may be unstable against one.", "The hull is built from a list of measured and predicted phases of these elements, in the same method. Most of those were relaxed by a learned potential and then loosely by DFT, which in a few left the potential's cell as it was.", "In our tests the cohesive energies of 22 transition metals missed by 0.4 eV per atom on average, and a compound carries its elements' errors in proportion.", "The states at the Fermi level are averaged over about 0.1 eV.", "The formation energy is relative to fcc Ca, hcp Sc (ferromagnetic in r²SCAN, unlike the real metal; the moments lower that metal by about 40 meV per Sc atom) and fcc Pd (ferromagnetic in r²SCAN, unlike the real metal; the moments lower that metal by about 10 meV per Pd atom).", "Our list of phases has no other structure of this formula, so none was compared."], "structure": {"origin_choice": 2, "cell": {"a": 4.479, "c": 7.505}, "sites": [["Ca", "2c", 0.25, 0.25, 0.3655], ["Sc", "2a", 0.75, 0.25, 0], ["Pd", "2c", 0.25, 0.25, 0.7924]], "relaxed_in": "r²SCAN", "before_relaxation": {"source": "a calculated one from the Alexandria database", "space_group": "P4/nmm", "origin_choice": 2, "cell": {"a": 4.458, "c": 7.603}, "sites": [["Ca", "2c", 0.25, 0.25, 0.3631], ["Sc", "2a", 0.75, 0.25, 0], ["Pd", "2c", 0.25, 0.25, 0.7878]]}}, "values": {"formation_energy_eV_per_atom": -0.572, "energy_above_hull_meV_per_atom": 40, "cohesive_energy_eV_per_atom": 3.98, "band_gap_eV": 0.0, "states_at_fermi_level_per_eV_per_atom": 0.99, "unenhanced_sommerfeld_coefficient_mJ_per_K2_per_mol_of_atoms": 2.33, "density_g_per_cm3": 4.22, "volume_Å3_per_atom": 25.09, "magnetic_order": "none", "dimensions_of_bonding": 3, "is_polar": false, "nearest_neighbours_Å": {"Sc–Pd": 2.73, "Ca–Pd": 3.2}, "neighbours": {"Ca": "5 Pd (1 at 3.20 and 4 at 3.38 Å), 4 Sc at 3.54 Å and 4 Ca at 3.76 Å", "Sc": "4 Pd at 2.73 Å, 4 Sc at 3.17 Å and 4 Ca at 3.54 Å [distorted cuboctahedron]", "Pd": "4 Sc at 2.73 Å and 5 Ca (1 at 3.20 and 4 at 3.38 Å)"}, "lowest_mixture_of_other_formulas": [{"formula": "Ca5Pd2", "space_group": "C2/c", "share_of_atoms": 0.467, "formation_energy_eV_per_atom": -0.484, "structure_is_from": "the Materials Project"}, {"formula": "Sc2Pd", "space_group": "Fd-3m", "share_of_atoms": 0.4, "formation_energy_eV_per_atom": -0.662, "structure_is_from": "the Materials Project"}, {"formula": "ScPd", "space_group": "Pm-3m", "share_of_atoms": 0.133, "formation_energy_eV_per_atom": -0.908, "structure_is_from": "the Materials Project"}], "energy_above_that_mixture_meV_per_atom": 40}, "notes_on_the_results": {"notes": ["No lower state came from starting with parallel or opposed spins."]}, "run_times": {"relaxation_and_ground_state": ["The learned potential PET-MAD, first guess at the structure, which DFT may not use (6 atoms): 15 s on 4 vCPUs (AMD EPYC).", "r²SCAN single point, 16 runs: from 6 s (6 atoms, 216 k-points, light settings) to 35 s (12 atoms, 128 k-points, spin-polarised, light settings) on 4 vCPUs (AMD EPYC), summing to 4.7 min.", "r²SCAN single point (12 atoms, 108 k-points, spin-polarised, light settings): 14 s on 16 vCPUs (AMD EPYC).", "r²SCAN relaxation (6 atoms, 256 k-points, 5 steps): 18 s on 4 vCPUs (AMD EPYC).", "r²SCAN single point with band energies (6 atoms, 294 k-points, bands at 160 k-points): 15 s on 4 vCPUs (AMD EPYC).", "Together these used 26 vCPU-minutes."]}}